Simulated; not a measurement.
{"material": "amorphous SiO₂/largely crystalline HfO₂ with an oxide layer of 50% Mg and 50% Zr", "family": "dipole layers between amorphous silica and largely crystalline hafnia", "design": {"dopant": "Zr", "codopant": "Mg", "share": 50}, "added_cations_1e14_per_cm2": {"Mg": 3.63, "Zr": 3.63}, "method": "Learned potentials made this structure. NEP89 quenched the two films, and PET-MAD relaxed them, and then, with every mass set to 25 u, melted the middle of the stack at 5000 K, held it at 3200 K for 4.5 ps, cooled it to 1400 K in 9 ps and then to 100 K, and relaxed it. r²SCAN at 500 eV (PAW, Γ point, dipole correction) then relaxed it for up to 12 steps, towards 0.12 eV/Å. Atoms tagged 0 stayed where the potentials put them, and those tagged 2 moved as one body. The undoped stacks' and crystalline oxides' values were calculated beforehand in the DFT code, with the same PAW files. A threshold shift is the vacuum step of a blank, which is the same stack with a layer of HfO₂, less this stack's.", "check_against_measurements": "This method missed its check: for six elements, differences between mean shifts were 0.32 V off, where 0.25 was allowed and predicting no change gives 0.44. That supports a large change's direction, and not its size. The other quantities are unchecked. No measured shift was compared for Zr.", "limits": "There is no silicon channel, gate metal or fixed charge, and the layer was put at the interface by hand. The potentials have no explicit long-range electrostatics. PET-MAD's energies favour large dipoles more than r²SCAN's do, so it probably exaggerates differences between layers. The slab's free faces can set its gap. The melt's height is fixed by an assumed volume for each oxide, which the added thickness mostly repeats.", "note": "This is one small glass. Its step scatters from glass to glass by 0.6 to 1.2 V, depending on the layer, so only the mean of many is a prediction. A state's shares are as the DFT code divides it among the atoms, and another division would give other shares.", "zero_of_the_shifts": "The blank only adds HfO₂ to HfO₂, which should shift nothing, yet its vacuum step lies 0.26 ± 0.05 V from that of the stack with no layer, for an unknown cause. So the zero of these shifts is unsure by about that much, and those from the blank were mostly more negative than the measured ones. This layer's mean shift is negative from the blank and positive from the stack with no layer, so the calculation doesn't show which way it moves a threshold.", "threshold_shift_of_all_cells_V": {"mean": -0.186, "standard_error": 0.068, "cells": 127, "mean_from_the_stack_with_no_layer": 0.075}, "r2SCAN": {"vacuum_step_hafnia_less_silica_eV": -0.876, "slab_gap_eV": 3.726, "highest_filled_state_shares": {"Si": 0.0, "O": 0.96, "Hf": 0.04, "Zr": 0.0, "Mg": 0.0}, "lowest_empty_state_shares": {"Si": 0.0, "O": 0.3, "Hf": 0.14, "Zr": 0.56, "Mg": 0.0}, "threshold_shift_V": -1.266, "largest_force_left_eV_per_angstrom": 0.104, "dopants": {"Mg": {"effective_coordination_number": 3.88, "oxygen_bond_angstrom": 2.033, "share_of_its_oxygens_on_Si": 0.44, "share_of_its_oxygens_on_Hf": 0.75}, "Zr": {"effective_coordination_number": 5.02, "oxygen_bond_angstrom": 2.082, "share_of_its_oxygens_on_Si": 0.25, "share_of_its_oxygens_on_Hf": 0.85}}, "Si_O_Si_bridges": 40, "oxygens_on_one_Si": 16, "O_O_bonds": 0}, "structure_from_the_learned_potentials": {"cell_angstrom": [10.5, 10.5, 29.0], "elements": "Si Si O O O Si O Si Si O O Si O O Si O O O O O O Si O O Si Si Si Si O O O Si O O O O Si O Si O O O O O Si O O O Si O O Si O Si O O Si O O O Si O Si O O O O O Si O Si O Hf O Hf O O O O O O O O O Hf Hf Hf Hf O O O O O O O Hf Hf Hf O O O O O Hf Hf O O O O Hf O Hf O O O Hf O Hf Hf O Hf O O Hf O O O O Hf Hf Hf O Hf O O O O O Hf O Hf O O O O Zr O O Zr Zr O O O Zr O Mg O Mg O Mg O Mg O O", "tags": "11010011101110000100101101000010011000100000001101111100010111110011101111111111112121212122211211222122222122221212212212121221212111212111122211111111111111111111", "positions_angstrom": [[8.859, 6.253, 12.008], [5.712, 7.54, 9.602], [6.332, 1.3, 5.303], [3.961, 3.23, 12.292], [5.314, 8.679, 8.51], [4.929, 1.329, 6.157], [1.655, 0.549, 13.548], [7.808, 3.764, 10.637], [1.81, 9.436, 13.559], [9.841, 3.925, 7.03], [5.707, 4.815, 13.604], [8.929, 1.066, 11.67], [1.391, 3.331, 11.614], [1.359, 10.039, 5.55], [8.41, 9.022, 7.497], [3.289, 8.158, 5.73], [5.456, 6.79, 6.526], [8.859, 4.779, 11.327], [3.045, 9.826, 7.743], [9.927, 9.384, 7.068], [4.438, 6.675, 10.166], [8.284, 3.799, 7.492], [2.279, 1.134, 10.558], [8.93, 1.116, 13.278], [10.483, 0.13, 6.195], [10.471, 7.162, 14.366], [7.74, 1.018, 6.077], [6.879, 6.454, 7.221], [4.402, 2.863, 6.237], [0.426, 1.409, 7.065], [10.348, 1.201, 10.954], [3.821, 6.833, 6.509], [3.861, 0.31, 5.466], [6.127, 2.336, 13.363], [9.022, 4.558, 16.381], [8.003, 7.577, 6.892], [0.567, 2.962, 7.456], [3.082, 6.84, 7.987], [1.036, 2.216, 10.492], [7.867, 2.301, 7.064], [8.279, 9.181, 9.089], [9.19, 0.723, 5.324], [6.716, 6.516, 8.84], [3.444, 5.372, 5.882], [4.472, 10.071, 8.516], [1.948, 3.514, 6.882], [2.721, 1.266, 15.9], [4.22, 10.153, 10.091], [2.856, 9.693, 6.112], [1.241, 6.494, 15.089], [8.008, 2.211, 11.028], [3.345, 5.784, 9.168], [6.504, 8.257, 10.805], [9.898, 3.26, 16.7], [8.104, 3.951, 9.084], [0.556, 2.949, 9.074], [3.469, 4.04, 6.832], [0.427, 8.589, 13.611], [7.447, 10.14, 6.859], [6.739, 8.83, 13.997], [5.556, 3.642, 12.524], [2.494, 9.112, 12.0], [2.48, 4.006, 12.632], [10.039, 6.236, 13.102], [3.98, 4.497, 8.337], [5.157, 0.792, 7.69], [2.125, 5.677, 10.127], [8.172, 10.11, 11.49], [3.226, 0.028, 11.287], [7.414, 4.981, 6.796], [8.053, 8.739, 10.618], [9.079, 7.544, 10.998], [8.669, 10.382, 17.167], [8.866, 0.537, 19.225], [5.74, 8.923, 18.124], [7.702, 8.592, 17.425], [9.97, 8.711, 19.749], [4.713, 7.331, 17.328], [4.209, 0.462, 12.474], [3.319, 5.123, 16.487], [1.91, 5.773, 19.465], [9.966, 6.033, 18.538], [2.269, 9.681, 23.688], [4.115, 10.128, 17.555], [2.267, 2.997, 22.163], [2.385, 3.36, 16.172], [5.766, 8.246, 22.168], [0.103, 0.084, 20.042], [4.017, 6.843, 21.682], [5.845, 2.761, 20.004], [9.268, 9.677, 23.693], [7.516, 9.365, 21.876], [2.266, 1.621, 23.635], [0.011, 10.326, 16.286], [6.737, 5.806, 15.8], [4.019, 0.332, 23.26], [4.972, 1.447, 16.889], [8.532, 6.379, 17.074], [2.267, 6.871, 23.638], [0.517, 9.364, 21.873], [0.52, 6.844, 21.682], [6.261, 3.219, 17.302], [0.517, 4.114, 21.87], [5.767, 2.998, 22.163], [7.518, 0.33, 23.261], [2.265, 4.43, 23.689], [7.515, 6.845, 21.682], [4.486, 5.152, 19.214], [4.016, 1.594, 21.679], [7.518, 5.581, 23.262], [0.52, 1.593, 21.677], [9.267, 2.997, 22.162], [6.57, 0.563, 18.001], [5.768, 4.426, 23.692], [9.259, 3.228, 19.964], [4.017, 5.581, 23.264], [7.518, 1.593, 21.678], [3.701, 1.602, 14.022], [0.518, 5.58, 23.261], [9.268, 6.868, 23.636], [0.486, 4.412, 19.526], [4.018, 4.115, 21.875], [2.36, 8.307, 20.104], [9.267, 8.247, 22.167], [3.55, 2.617, 17.868], [4.02, 9.367, 21.872], [9.267, 1.617, 23.631], [5.182, 0.533, 15.067], [2.268, 8.247, 22.166], [3.964, 3.345, 19.631], [0.518, 0.332, 23.259], [1.827, 8.087, 17.346], [2.034, 10.09, 16.891], [1.365, 0.271, 18.649], [5.767, 9.675, 23.697], [7.43, 6.475, 12.641], [9.268, 4.428, 23.69], [2.037, 3.122, 20.106], [6.251, 6.872, 14.137], [4.335, 7.17, 14.343], [0.928, 7.484, 19.047], [5.768, 1.615, 23.63], [7.518, 4.115, 21.873], [5.764, 6.866, 23.638], [7.092, 5.948, 18.389], [5.527, 5.326, 17.5], [6.264, 4.013, 11.111], [8.91, 2.161, 17.37], [3.026, 7.03, 15.788], [7.628, 2.239, 19.082], [2.564, 9.087, 14.967], [2.611, 5.547, 12.798], [9.277, 7.36, 15.434], [6.889, 0.239, 13.899], [5.496, 8.286, 19.892], [10.437, 1.03, 14.564], [2.313, 3.256, 14.096], [2.677, 6.907, 11.528], [0.297, 2.702, 15.496], [3.861, 6.973, 19.753], [0.733, 3.634, 17.669], [6.32, 3.721, 15.138], [7.86, 0.547, 15.532], [4.473, 2.953, 15.45]]}, "structure_after_r2SCAN": {"cell_angstrom": [10.5, 10.5, 29.0], "elements": "Si Si O O O Si O Si Si O O Si O O Si O O O O O O Si O O Si Si Si Si O O O Si O O O O Si O Si O O O O O Si O O O Si O O Si O Si O O Si O O O Si O Si O O O O O Si O Si O Hf O Hf O O O O O O O O O Hf Hf Hf Hf O O O O O O O Hf Hf Hf O O O O O Hf Hf O O O O Hf O Hf O O O Hf O Hf Hf O Hf O O Hf O O O O Hf Hf Hf O Hf O O O O O Hf O Hf O O O O Zr O O Zr Zr O O O Zr O Mg O Mg O Mg O Mg O O", "tags": "11010011101110000100101101000010011000100000001101111100010111110011101111111111112121212122211211222122222122221212212212121221212111212111122211111111111111111111", "positions_angstrom": [[8.8, 6.404, 12.092], [5.73, 7.553, 9.606], [6.332, 1.3, 5.303], [3.834, 3.537, 12.285], [5.314, 8.679, 8.51], [4.929, 1.329, 6.157], [1.505, 0.86, 13.531], [7.739, 3.892, 10.645], [1.68, 9.742, 13.551], [9.841, 3.925, 7.03], [5.504, 5.202, 13.503], [8.86, 1.19, 11.697], [1.294, 3.505, 11.591], [1.359, 10.039, 5.55], [8.41, 9.022, 7.497], [3.289, 8.158, 5.73], [5.456, 6.79, 6.526], [8.735, 4.941, 11.377], [3.045, 9.826, 7.743], [9.927, 9.384, 7.068], [4.446, 6.704, 10.163], [8.284, 3.799, 7.492], [2.271, 1.299, 10.55], [8.788, 1.263, 13.304], [10.483, 0.13, 6.195], [10.339, 7.459, 14.382], [7.74, 1.018, 6.077], [6.879, 6.454, 7.221], [4.402, 2.863, 6.237], [0.426, 1.409, 7.065], [10.308, 1.345, 11.039], [3.821, 6.833, 6.509], [3.861, 0.31, 5.466], [6.042, 2.723, 13.403], [8.769, 5.055, 16.337], [8.003, 7.577, 6.892], [0.567, 2.962, 7.456], [3.082, 6.84, 7.987], [0.997, 2.327, 10.526], [7.867, 2.301, 7.064], [8.279, 9.181, 9.089], [9.19, 0.723, 5.324], [6.716, 6.516, 8.84], [3.444, 5.372, 5.882], [4.472, 10.071, 8.516], [1.948, 3.514, 6.882], [2.479, 1.719, 15.909], [4.19, 10.23, 10.096], [2.856, 9.693, 6.112], [1.075, 6.839, 15.202], [7.929, 2.348, 11.081], [3.364, 5.797, 9.175], [6.502, 8.305, 10.802], [9.655, 3.759, 16.656], [8.104, 3.951, 9.084], [0.556, 2.949, 9.074], [3.469, 4.04, 6.832], [0.337, 8.838, 13.569], [7.447, 10.14, 6.859], [6.463, 9.215, 13.9], [5.433, 3.954, 12.5], [2.439, 9.383, 12.037], [2.327, 4.293, 12.583], [9.981, 6.407, 13.188], [3.98, 4.497, 8.337], [5.157, 0.792, 7.69], [2.133, 5.716, 10.126], [8.171, 10.233, 11.421], [3.232, 0.224, 11.294], [7.414, 4.981, 6.796], [8.047, 8.827, 10.634], [9.073, 7.646, 11.043], [8.467, 10.884, 17.242], [8.63, 1.171, 19.273], [5.506, 9.433, 18.13], [7.483, 9.087, 17.438], [9.697, 9.355, 19.623], [4.484, 7.84, 17.314], [4.149, 0.774, 12.489], [3.188, 5.555, 16.457], [1.571, 6.349, 19.527], [9.684, 6.596, 18.475], [1.89, 10.319, 23.683], [3.883, 10.635, 17.588], [1.888, 3.635, 22.157], [2.17, 3.836, 16.117], [5.387, 8.884, 22.163], [-0.127, 0.689, 20.032], [3.638, 7.48, 21.677], [5.512, 3.348, 19.982], [8.889, 10.315, 23.688], [7.138, 10.002, 21.87], [1.887, 2.258, 23.63], [-0.205, 10.786, 16.324], [6.453, 6.289, 15.778], [3.64, 0.969, 23.254], [4.733, 1.933, 16.902], [8.266, 6.887, 17.016], [1.888, 7.509, 23.632], [0.138, 10.002, 21.867], [0.141, 7.481, 21.676], [6.03, 3.722, 17.294], [0.138, 4.752, 21.864], [5.388, 3.635, 22.157], [7.139, 0.968, 23.256], [1.886, 5.067, 23.684], [7.136, 7.482, 21.676], [4.147, 5.702, 19.202], [3.637, 2.231, 21.673], [7.139, 6.218, 23.256], [0.141, 2.23, 21.672], [8.888, 3.634, 22.157], [6.33, 1.076, 18.036], [5.39, 5.063, 23.686], [8.894, 3.869, 19.934], [3.638, 6.219, 23.258], [7.14, 2.23, 21.673], [3.482, 1.922, 14.024], [0.139, 6.218, 23.255], [8.889, 7.505, 23.63], [0.153, 4.968, 19.473], [3.639, 4.753, 21.869], [2.0, 8.921, 20.105], [8.888, 8.884, 22.161], [3.306, 3.138, 17.847], [3.641, 10.005, 21.866], [8.888, 2.254, 23.626], [4.955, 0.936, 15.115], [1.889, 8.885, 22.16], [3.618, 3.886, 19.623], [0.139, 0.969, 23.253], [1.638, 8.577, 17.37], [1.814, 10.573, 16.946], [1.152, 0.866, 18.646], [5.388, 10.313, 23.691], [7.426, 6.738, 12.788], [8.889, 5.065, 23.684], [1.681, 3.693, 20.09], [6.026, 7.25, 14.057], [4.096, 7.538, 14.284], [0.62, 8.046, 19.02], [5.389, 2.253, 23.624], [7.139, 4.753, 21.867], [5.386, 7.504, 23.632], [6.846, 6.466, 18.376], [5.273, 5.818, 17.535], [6.186, 4.194, 11.075], [8.665, 2.666, 17.336], [2.867, 7.488, 15.803], [7.312, 2.813, 19.055], [2.404, 9.497, 14.995], [2.396, 5.834, 12.785], [9.105, 7.778, 15.378], [6.673, 0.632, 13.952], [5.165, 8.86, 19.896], [10.299, 1.428, 14.582], [2.118, 3.573, 14.054], [2.538, 7.113, 11.452], [0.058, 3.164, 15.465], [3.515, 7.541, 19.75], [0.476, 4.184, 17.626], [6.086, 4.188, 15.138], [7.609, 0.919, 15.596], [4.258, 3.35, 15.398]]}, "run_times": ["melt and quench of 2 cells with the learned potential PET-MAD, 64 runs (164 atoms): 2,145 to 4,724 s each on 4 vCPUs (AMD EPYC, Intel Xeon).", "r²SCAN relaxation, 127 runs (164 atoms): 98 to 1,416 s each on 16 vCPUs (AMD EPYC, Intel Xeon).", "HSE06 single point, 4 runs (164 atoms): 370 to 740 s each on 16 vCPUs (AMD EPYC, Intel Xeon)."]}